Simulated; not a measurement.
{"formula": "Ni2WSe4", "space_group": "I-42m", "property": "magnetocrystalline anisotropy and orbital moments", "method": {"name": "r²SCAN with spin–orbit coupling, in the projected form, by second variation, summed by tetrahedra, without the spins' canting", "program": "dft", "known_error": "On 20 ferromagnetic metals in our tests, given their measured structures and orders, it had the measured easy direction for 16 and the anisotropy constant within a factor of two for 10, but another order can reverse its sign. r²SCAN has no unique form for spins that can tilt. On 60 random magnets with small cells, in the DFT code but with smearing, older PAW data and coarser k-meshes, the spin–orbit part in its multicollinear form, which we trust less, differed from the projected form's by a median of 21%, and had the other sign for 6."}, "notes": ["With so heavy an element, second variation can be a third off a self-consistent result.", "The anisotropy is for 0 K, and includes the dipolar energy. We haven't tested the orbital moments against measurements.", "The remaining notes are on the crystal's structure and ground state.", "Without a U, r²SCAN+rVV10 can turn an insulating sulfide or selenide with moments into a metal, as r²SCAN did GaV₄S₈ in our tests, though most such metals had no gap in HSE06 either.", "r²SCAN+rVV10 can give a metal moments that are too large, or that the real one lacks, and can choose the wrong order."], "structure": {"cell": {"a": 5.47, "c": 10.568}, "sites": [["Ni", "4c", 0, 0.5, 0], ["W", "2a", 0, 0, 0], ["Se", "8i", 0.2471, 0.2471, 0.374]], "relaxed_in": "r²SCAN+rVV10", "starting_structure": "a calculated one from the Alexandria database"}, "values": {"anisotropy_constant_MJ_per_m3": 0.26, "anisotropy_energy_meV_per_magnetic_atom": 0.13, "easy_axis": "c", "direction_is_clear_of_the_k_point_error": true, "orbital_moments_μB": {"spins along c": {"Ni": 0.071, "W": -0.006, "Se": 0.001}, "spins along a": {"Ni": 0.05, "W": -0.009, "Se": 0.002}}}, "ground_state": {"method": "r²SCAN+rVV10", "program": "dft", "energy_above_hull_meV_per_atom": 133, "magnetic_order": "antiferromagnetic"}, "notes_on_the_results": {"notes": ["In the calculated order, spins are parallel out to 3.87 Å, and opposed in all of the Ni–Ni pairs at 5.28 Å and in none at 5.47 Å. The real crystal's pattern can be another.", "Spin–orbit coupling is added to the collinear state by second variation. In r²SCAN the spin moments within atomic spheres are Ni ±0.67, W ±0.09, Se ±0.09 μB.", "The easy axis is c. Spins at right angles to it, along a, cost 0.129 meV per magnetic atom more, so K = 0.262 MJ/m³, to within about 0.106 from the k-points and how they are summed.", "In meV per magnetic atom, the energy along a less that along c is made of +0.028 from spin–orbit coupling in second variation with smearing, +0.104 from removing the smearing and −0.003 from the dipolar fields between the atoms (without a sample's shape). Half the change in each element's spin–orbit energy is Ni −0.044, W +0.026, Se +0.067. That splits what two elements cause together equally between them, and would add up to the first part if second order were exact. Here the shares add up to +0.049, which is far from it, so they are at best a rough guide to which element causes the anisotropy.", "Orbital moments are means over a site's atoms, projected on orthogonalised (Löwdin) atomic orbitals, in second variation, and positive where parallel to the atom's spin.", "The dipolar part is summed over the spin density of the run without spin–orbit coupling. It leaves out each atom's field on itself, taking an atom to be all the points that lie nearest to it.", "In its projected form, r²SCAN sees the spin density only along the direction that is being tested, so a tilt of the spins away from that direction has no exchange field. Symmetry lets the spins cant when they lie along some of these directions. The projected form leaves out the energy of that canting, which can exceed the whole anisotropy, and reverse its sign.", "By the DFT code's own check, second variation's spin–orbit part may be off even in sign, through terms of higher order in the coupling or too coarse a k-mesh.", "The finest k-mesh has 3,456 points. The directions' energies are summed on it by tetrahedra, which have no smearing but converge more slowly with the k-mesh. The density, the spin and orbital moments and the elements' shares have a Gaussian smearing of 0.1 eV. The PAW data and the cutoff, of 528 eV, are the defaults of the DFT code."]}, "run_times": {"this_property": ["r²SCAN single point (14 atoms, 128 k-points, spin-polarised): 24 s on 8 vCPUs (Intel Xeon).", "NumPy and SciPy, dipolar sum over the spin density: 6 s on 8 vCPUs (Intel Xeon).", "r²SCAN single point with force-theorem magnetic anisotropy, continued from the converged state, 3 runs (14 atoms, 128 k-points, spin-polarised): from 84 s to 9.4 min (3,456-point k-mesh for the non-self-consistent bands) on 8 vCPUs (Intel Xeon), summing to 15 min.", "Together these used 2.1 vCPU-hours."]}}